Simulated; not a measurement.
{"formula": "Sr2SiS4", "space_group": "Pnma", "property": "orbital make-up of the electronic states", "method": {"name": "r²SCAN+rVV10, with Löwdin's projections of the states", "program": "our DFT code", "known_error": "In our tests on 61 crystals, our DFT code and VASP agreed within 0.05 eV on a centre and 1 point on a share nine times in ten, but another choice of orbitals often changes a share by 10 to 60% of itself, and typically moves a centre by 0.1 eV, or by 0.3 for an early metal's d and 0.7 for a metal's p."}, "notes": ["Our DFT code projects the states on free atoms' orbitals, made orthogonal by Löwdin's method, and our own script averages over energy, so counts and shares are approximate.", "A shell's centre is the mean energy of the middle 80% of its filled states, over all its element's atoms, and its marks are the means around their 10% and 90% points. Its count includes its share of the bonds, so a formally empty shell has one too.", "Energies are from the valence-band top, and states are counted down to −17 eV. A shell may have gaps between its marks, so its centre is a mean and needn't be a level. Weight in a distant band can pull a mark far out, and the centre too.", "The shares of the highest filled and the lowest empty state are means over any states that are degenerate with them. Those within 0.3 eV can differ, since a flatter band nearby can outweigh that state.", "The rest of the states lies in shells that aren't named, such as most elements' outer s, or in no orbital, as between the atoms. Most metals' empty p shells aren't projected on, so their neighbours' counts and shares take in part of that weight.", "The empty d shell of Sr is projected on for the shares, and not for the counts.", "The d shell of Sr is wide enough to take in part of the neighbours' states, so its weight in the filled states can be too high.", "The remaining notes are on the crystal's structure and ground state.", "The gap in r²SCAN+rVV10 is typically 20 to 30% too narrow, by our tests."], "caution": "The crystal's structure or ground state is in some doubt; see the notes after the results.", "values": {"filled_shells": {"Si 3p": {"electrons_per_atom": 2.2, "centre_eV": null, "lower_mark_eV": null, "upper_mark_eV": -3.0}, "S 3p": {"electrons_per_atom": 5.1, "centre_eV": -1.53, "lower_mark_eV": -4.0, "upper_mark_eV": -0.4}}, "shares_within_0.3_eV_of_the_valence_band_top_percent": {"S 3p": 94, "Sr 4d": 4, "the rest": 2}, "shares_within_0.3_eV_of_the_conduction_band_bottom_percent": {"Sr 4d": 55, "S 3p": 11, "Si 3p": 1, "the rest": 33}, "shares_of_the_highest_filled_state_percent": {"S 3p": 98, "the rest": 1}, "shares_of_the_lowest_empty_state_percent": {"Sr 4d": 55, "S 3p": 11, "Si 3p": 1, "the rest": 33}}, "structure": {"cell": {"a": 13.947, "b": 8.709, "c": 6.367}, "sites": [["Sr", "4a", 0, 0, 0], ["Sr", "4c", 0.2228, 0.25, 0.4723], ["Si", "4c", 0.4037, 0.25, 0.9065], ["S", "4c", 0.0467, 0.25, 0.7162], ["S", "4c", 0.4093, 0.25, 0.2388], ["S", "8d", 0.1696, 0.5553, 0.2801]], "relaxed_in": "r²SCAN+rVV10", "starting_structure": "a guess, made by putting other elements into another crystal's structure, and relaxing or resizing it with learned potentials"}, "ground_state": {"method": "r²SCAN+rVV10", "program": "our DFT code", "energy_above_hull_meV_per_atom": 44, "magnetic_order": "none"}, "notes_on_the_results": {"notes": ["Part of Si 3p lies far down, among the s bands, which pull its lower mark down to −11.6 eV, and can pull its centre too, which comes out at −6.24 eV, so neither is given as a value.", "The remaining notes are on the crystal's structure and ground state.", "The crystal lies 44 meV per atom above another structure of this formula, one from the Materials Project in space group P2_1/m."]}, "run_times": {"this_property": ["Our DFT code, r²SCAN+rVV10 single point with density of states, 2 runs (28 atoms, 36 k-points, 252-point k-mesh for the density of states): 62 to 72 s each on 16 vCPUs (AMD EPYC).", "Of these, the runs added for the analysis of the shells (methods run: r²SCAN+rVV10) used 19 vCPU-minutes.", "Of these, the runs added for the analysis of the band edges (methods run: r²SCAN+rVV10) used 17 vCPU-minutes.", "A calculation may also rest on runs that weren't added for it."]}}